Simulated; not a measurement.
{"formula": "Sr2ScSbO6", "space_group": "P2_1/c", "property": "lattice thermal conductivity", "of": {"temperature_K": 300}, "method": {"name": "the phonons' Boltzmann equation with three-phonon, four-phonon and isotope scattering, and wave-like tunnelling between branches, on forces from r²SCAN", "program": "The DFT code, phono3py 4.13 and FourPhonon 1.3, with our own scripts for the force constants", "known_error": "In our test of r²SCAN near 300 K on 44 crystals that are bonded in three dimensions, it lay typically 13% above single crystals' measured values and 50% above polycrystals', and one in ten was off by a factor of 2."}, "notes": ["The crystal is taken as perfectly ordered, and any mixing of its elements on one kind of site, as in a solid solution, would usually lower the conductivity, and greatly if their masses differ widely.", "The conductivity is a mean over directions, for the perfect lattice as it is at 0 K, whether or not that survives to this temperature.", "The force constants were fitted to the forces in 70 randomly displaced supercells, with Born charges found by perturbation theory with r²SCAN.", "The strongest bonds set the cubic forces' share, which says little of a loosely held atom.", "The carriers' medians are weighted by the heat that each mode carries, and that of the free path needn't be the product of the other two. These medians follow whichever modes still carry the heat, so more scattering can raise them.", "Branches are counted from the lowest at each wavevector.", "The phonons' mesh has 405 wavevectors, and a listed mode's share of the heat is that of all its equivalent wavevectors together. The modes nearest Γ also stand for the longer waves that the mesh misses, so their shares, and those of the lowest frequencies, depend on the mesh.", "Tunnelling between branches is in the conductivity, and is left out of the shares of the heat and of the medians.", "The grains' walls are taken to scatter every phonon. The values by axis within one grain have the bulk crystal's tunnelling.", "An element's sites are numbered in the order in which the structure lists them.", "Wavevectors q are in the reciprocal axes of the conventional cell.", "The values leave out spin–orbit coupling.", "The remaining notes are on the crystal's structure and ground state.", "The gap in r²SCAN is typically 20 to 30% too narrow, by our tests."], "structure": {"cell": {"a": 5.7, "b": 5.689, "c": 9.848, "beta": 125.3}, "sites": [["Sr", "4e", 0.254, 0.0167, 0.7503], ["Sc", "2a", 0, 0, 0], ["Sb", "2d", 0.5, 0, 0.5], ["O", "4e", 0.2001, 0.0074, 0.2568], ["O", "4e", 0.2641, 0.7212, 0.0296], ["O", "4e", 0.3098, 0.2333, 0.0297]], "relaxed_in": "r²SCAN", "starting_structure": "a calculated one from the Materials Project"}, "values": {"conductivity_W_per_m_K": 3.5, "conductivity_by_axis_W_per_m_K": {"a": 3.4, "b": 3.8, "c": 3.3}, "isotopically_pure_conductivity_W_per_m_K": 3.5, "conductivity_in_100_nm_grains_W_per_m_K": 2.7, "conductivity_by_axis_within_one_100_nm_grain_W_per_m_K": {"a": 2.7, "b": 2.9, "c": 2.5}, "frequency_below_which_heat_is_carried_in_100_nm_grains_cm-1": {"50%": 86, "90%": 349}, "percent_of_heat_by_the_lowest_three_branches_in_100_nm_grains": 53, "lattice_thermal_diffusivity_mm2_per_s": 1.4, "isochoric_heat_capacity_MJ_per_m3_K": 2.53, "heat_carriers": {"median_free_path_nm": 18, "median_speed_km_per_s": 3.1, "median_lifetime_ps": 5.4, "percent_of_heat_capacity_that_carries_half_the_heat": 0.74}, "frequency_below_which_heat_is_carried_cm-1": {"50%": 68, "90%": 322}, "percent_of_heat_by_frequency_cm-1": {"0 to 50": 29, "50 to 100": 38, "100 to 150": 6, "150 to 200": 10, "200 to 250": 2, "250 to 300": 3, "300 to 350": 4, "350 to 400": 4, "over 400": 4}, "percent_of_heat_by_branch": {"1": 19, "2": 28, "3": 17, "4": 2, "5": 1, "6": 1, "7 to 60": 32}, "modes_that_carry_the_most_heat": [{"branch": 3, "at": "q = (0, 1/9, 0)", "equivalent_wavevectors": 2, "frequency_cm-1": 45, "speed_km_per_s": 6.6, "lifetime_ps": 24, "percent_of_heat": 4.6}, {"branch": 3, "at": "q = (1/9, 0, −1/5)", "equivalent_wavevectors": 2, "frequency_cm-1": 53, "speed_km_per_s": 6.8, "lifetime_ps": 17, "percent_of_heat": 3.9}, {"branch": 2, "at": "q = (0, 0, 1/5)", "equivalent_wavevectors": 2, "frequency_cm-1": 33, "speed_km_per_s": 3.9, "lifetime_ps": 40, "percent_of_heat": 3.2}, {"branch": 2, "at": "q = (0, 1/9, 0)", "equivalent_wavevectors": 2, "frequency_cm-1": 27, "speed_km_per_s": 4.0, "lifetime_ps": 43, "percent_of_heat": 3.0}, {"branch": 3, "at": "q = (1/9, 0, 0)", "equivalent_wavevectors": 2, "frequency_cm-1": 55, "speed_km_per_s": 6.5, "lifetime_ps": 13, "percent_of_heat": 2.8}, {"branch": 2, "at": "q = (1/9, 1/9, −1/5)", "equivalent_wavevectors": 4, "frequency_cm-1": 40, "speed_km_per_s": 3.8, "lifetime_ps": 20, "percent_of_heat": 2.3}, {"branch": 1, "at": "q = (1/9, 1/9, 0)", "equivalent_wavevectors": 4, "frequency_cm-1": 39, "speed_km_per_s": 3.5, "lifetime_ps": 19, "percent_of_heat": 2.0}, {"branch": 2, "at": "q = (1/9, 1/9, 0)", "equivalent_wavevectors": 4, "frequency_cm-1": 41, "speed_km_per_s": 3.7, "lifetime_ps": 16, "percent_of_heat": 1.8}], "heat_capacity_weighted_anharmonic_linewidth_percent_of_frequency": 2.5, "cubic_forces_at_classical_thermal_displacements_percent_of_harmonic": 14, "four_phonon_percent_of_heat_carrying_phonons_scattering": 13, "tunnelling_percent_of_conductivity": 15}, "ground_state": {"method": "r²SCAN", "program": "dft", "energy_above_hull_meV_per_atom": 0, "magnetic_order": "none"}, "notes_on_the_results": {"notes": ["The conductivity would be 14% higher without four-phonon scattering, and 1% lower in the relaxation-time approximation.", "Our own correction for the longest sound waves, which phono3py's mesh samples poorly, gives 13% of the conductivity.", "Tunnelling isn't calculated again for the mean values without four-phonon scattering, with one isotope of each element and in grains, but is held at 0.51 W/(m K).", "By the fitted force constants, the lowest optical mode at Γ is 72 cm⁻¹, with 54% of its kinetic energy on Sr and 46% on O (23% on O2 and 22% on O3); and the lowest mode of the waves that double the cell, at q = (0, 0, 1/2), is 64 cm⁻¹, moving the atoms mostly along b, with 59% of its kinetic energy on Sr, 26% on O (13% on O2 and 13% on O3) and 11% on Sb.", "A separate calculation of its harmonic spectrum, by frozen waves, found no imaginary mode at its own wavevectors."]}, "run_times": {"this_property": ["Drawing of randomly displaced supercells: 3 s on 4 vCPUs (Intel Xeon).", "r²SCAN single point, 74 runs: from 10 s (60 atoms, 6 k-points) to 46 s (100 atoms, 2×2×2 k-mesh) on 16 vCPUs (AMD EPYC), summing to 22 min.", "r²SCAN DFPT permittivity and Born charges with their ground state (20 atoms, 36 k-points, further k-points of its own for the field's response): 17 s on 16 vCPUs (AMD EPYC).", "phono3py and FourPhonon, phonon Boltzmann transport with three-phonon scattering and randomly sampled four-phonon processes, after a fit of force constants to given forces (20 atoms, 405 three-phonon q-points): 7.0 min on 16 vCPUs (AMD EPYC).", "Together these used 7.7 vCPU-hours."]}}